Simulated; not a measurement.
{"material": "amorphous Ge₂₂Te₅₅Se₂₃", "family": "selector and phase-change alloys", "design": {"base": "Te", "second": "Se", "second_percent": 23, "third": "Ge", "third_percent": 22, "fourth": null, "fourth_percent": 0}, "nominal_atomic_percent": {"Ge": 22.0, "Se": 23.0, "Te": 55.0}, "method": "A learned potential (a NEP) cooled 6 melts of about 100 atoms (starting temperature 1200 K) at 0.7 K/ps, under 0.3 GPa, and another, PET-MAD, annealed them. r²SCAN+rVV10 then relaxed each glass's atoms and volume at 0 K. The melts were cooled under a load, which was chosen to bring six trial glasses near their measured densities. So fast a quench leaves more disorder than a real glass has, and the composition may really crystallise or unmix. VASP then calculated the cells in r²SCAN+rVV10 at one k-point, without spin. A cell counts as relaxed if no force is over 0.15 eV/Å. A learned potential proposes how the ions follow a strain or a field, and directions in which it slides are pinned. That can leave one cell's modulus a fifth too high. The moduli are Voigt's averages, an upper bound. Neighbours are counted within 0.4 Å of the sum of their covalent radii but not across four-membered rings, and their means are over the atoms. The mean bond length averages each kind of bond's median. The formation energy is from the elements' crystals and molecules, whose runs had their own cutoff and k-meshes, with no correction. The electrons' responses are plain r²SCAN's. The spectrum is of independent electrons on a finer mesh, with the empty bands raised by HSE06's shift. Tauc's line is fitted where α is 100,000 to 400,000 per cm. The index is at 1550 nm, from that spectrum alone. The index leaves out the defects' absorption, below the Tauc gap or under 0.25 eV in r²SCAN. A nearly gapless cell's index can be a fifth from the others'.", "check_against_measurements": {"summary": "Against measurements on chalcogenide films and glasses, this method's mean error, and its root-mean-square error in a change, were: density 3% low and 4% (32 cases, and 1 with no value); Young's modulus 14% low and 20% (32 cases); index 7% high and 11% (18 cases); dielectric constant κ 4% high and 24% (8 cases, and 2 with no value); Tauc gap 22% low and 29% (27 cases). Over amorphous materials of all sorts, they were 1% high and 2% for 50 bond lengths, and 1% high and 13% for 53 coordination numbers. Between like materials the Tauc gap did no better than predicting no change. There were too few cases to judge dielectric constant κ. No formation energy or thermal conductivity was compared.", "properties": {"density": {"bar": "met", "least_change_taken_as_resolved": "10%"}, "Young's modulus": {"bar": "missed, with an error in a change of 20%, against a bar of 13% and 44% for predicting no change", "least_change_taken_as_resolved": "22%"}, "refractive index": {"bar": "missed, with an error in a change of 11%, against a bar of 3.5% and 22% for predicting no change", "least_change_taken_as_resolved": "13%"}, "mean bond length": {"bar": "missed, with an error in a change of 2.7% among films, against a bar of 2% and 22% for predicting no change", "least_change_taken_as_resolved": "4%"}, "mean coordination number": {"bar": "missed, with an error in a change of 13% (15% among films), against a bar of 10% and 69% for predicting no change", "least_change_taken_as_resolved": "17%"}}, "failed": {"Tauc gap, between like materials": "an error in a change of 29%, against a bar of 9% and 24% for predicting no change"}}, "remarks": ["Tauc's line is fitted to the cells' mean r²SCAN spectrum of independent electrons, raised by that much, where α is 100,000 to 400,000 cm⁻¹."], "density_g_per_cm3": {"mean": 5.116, "standard_error": 0.011, "cells": 6}, "youngs_modulus_gpa": {"mean": 17.765, "standard_error": 0.79, "cells": 6}, "refractive_index": {"mean": 3.642, "standard_error": 0.063, "cells": 4}, "static_dielectric_constant": {"mean": 18.953, "standard_error": 1.287, "cells": 3}, "tauc_gap_ev": {"mean": 0.853, "standard_error": 0.025, "cells": 4}, "mean_coordination": {"mean": 2.503, "standard_error": 0.012, "cells": 6}, "mean_bond_length_angstrom": {"mean": 2.597, "standard_error": 0.003, "cells": 6}, "formation_energy_ev_per_atom": {"mean": -0.011, "standard_error": 0.004, "cells": 6}, "reuss_lower_bound_on_youngs_modulus_gpa": 15.247, "neighbours": {"Ge": {"Ge": {"number": 0.061, "median_distance_angstrom": 2.519}, "Se": {"number": 1.856, "median_distance_angstrom": 2.392}, "Te": {"number": 1.97, "median_distance_angstrom": 2.622}}, "Se": {"Ge": {"number": 1.775, "median_distance_angstrom": 2.392}, "Te": {"number": 0.246, "median_distance_angstrom": 2.625}}, "Te": {"Ge": {"number": 0.788, "median_distance_angstrom": 2.622}, "Se": {"number": 0.103, "median_distance_angstrom": 2.625}, "Te": {"number": 1.261, "median_distance_angstrom": 2.802}}}, "spectrum": {"note": "Near and below the gap it includes the defect states that so fast a quench leaves.", "photon_energy_ev": [0.4, 0.9, 1.4, 1.9, 2.4, 2.9, 3.4, 3.9], "epsilon_2": [0.0, 0.839, 4.859, 9.737, 12.015, 12.196, 10.46, 8.913]}, "notes_on_the_results": {"remarks": ["Cell 3 gave no response to a field. Its ε∞ was very uneven or far too large, as a level in the gap can make it, and is left out.", "HSE06's highest filled and lowest empty levels at Γ, which may be a defect's, lie 0.92, 1.03, 0.61, 0.98 eV apart in the cells. It puts the six levels on each side of the gap 0.38 eV further apart, on average, than r²SCAN does.", "The cells' own indices are 3.722, 3.516, 3.774, 3.549, and those cells' mean density is 5.115 g/cm³."]}, "run_times": ["melt and quench on a learned NEP in LAMMPS, and an anneal on PET-MAD-S 1.6, 6 runs (100 atoms): 717 to 1,240 s each on 4 vCPUs (AMD EPYC, Intel Xeon).", "r²SCAN+rVV10 relaxation in VASP, 6 runs (100 atoms): 1,295 to 2,017 s each on 16 vCPUs (AMD EPYC, Intel Xeon).", "r²SCAN response to a field in VASP, 4 runs (100 atoms): 1,516 to 4,209 s each on 16 vCPUs (AMD EPYC, Intel Xeon).", "r²SCAN+rVV10 force constants in VASP, 4 runs (100 atoms): 700 to 1,007 s each on 16 vCPUs (AMD EPYC, Intel Xeon).", "r²SCAN+rVV10 elastic constants in VASP, 6 runs (100 atoms): 1,000 to 2,084 s each on 16 vCPUs (AMD EPYC).", "HSE06 levels in VASP, 4 runs (100 atoms): 172 to 287 s each on 16 vCPUs (AMD EPYC, Intel Xeon).", "r²SCAN optical spectrum in VASP, 4 runs (100 atoms): 640 to 1,107 s each on 16 vCPUs (AMD EPYC, Intel Xeon)."]}